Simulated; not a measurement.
{"formula": "CuFeIBr3", "space_group": "P1", "property": "Bader charges", "method": {"name": "r²SCAN+U+rVV10 (U = 2.5 eV on Fe), with Bader's analysis of the density", "program": "our DFT code", "known_error": "In our tests on over 100 crystals, our DFT code's and VASP's mean charges of an element differed by 0.01 e in the median, and by about 0.3 e at most, in perchlorates, where our DFT code's match a calculation with all the electrons."}, "notes": ["A Bader charge is not an oxidation state: in a salt it's usually smaller, and in an alloy it also counts how the atoms share the space.", "Our own script averages the atoms' charges, and gives any maximum of the density on a bond between two like atoms of a non-metal or metalloid to those atoms.", "The values leave out spin–orbit coupling.", "The remaining notes are on the crystal's structure and ground state.", "r²SCAN binds monovalent Cu in halides too weakly against divalent Cu and the metal, by 0.3 to 0.5 eV for each Cu atom in our tests against measurement. So it makes the real CuCl, CuBr and CuI unstable, and halides with less Cu too stable.", "In our tests on five chlorides and bromides, the gap in r²SCAN with a U was up to 1.5 eV too narrow.", "r²SCAN+U+rVV10 can choose the wrong magnetic order, or give one to a crystal that really has none."], "structure": {"cell": {"a": 5.706, "b": 5.759, "c": 6.714, "alpha": 114, "beta": 114.86, "gamma": 90.42}, "sites": [["Cu", "1a", 0, 0, 0], ["Fe", "1a", 0.7373, 0.2306, 0.488], ["I", "1a", 0.1374, 0.6139, 0.7467], ["Br", "1a", 0.379, 0.362, 0.2443], ["Br", "1a", 0.625, 0.1221, 0.7471], ["Br", "1a", 0.8666, 0.8759, 0.2482]], "relaxed_in": "r²SCAN+U+rVV10 (U = 2.5 eV on Fe)", "starting_structure": "a calculated one from the Open Quantum Materials Database"}, "values": {"mean_charges_e": {"Cu": 0.56, "Fe": 1.3, "I": -0.34, "Br": -0.51}, "mean_basin_volumes_Å3": {"Cu": 15.4, "Fe": 13.1, "I": 43.1, "Br": 35.7}}, "ground_state": {"method": "r²SCAN+U+rVV10", "program": "our DFT code", "energy_above_hull_meV_per_atom": 91, "magnetic_order": "antiferromagnetic"}, "run_times": {"this_property": ["Our DFT code, r²SCAN+U+rVV10 single point with Bader charges (12 atoms, 120 k-points, spin-polarised): 79 s on 16 vCPUs (Intel Xeon)."]}}